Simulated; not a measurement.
{"material": "amorphous Lu₀.₇Si₀.₃O₁.₆₅ on InGaAs₂", "family": "amorphous insulators on silicon, germanium and other cubic channels", "design": {"channel": "InGaAs2", "host": "Lu", "guest": "Si", "share": 0.3, "nitrogen": 0}, "what": "one cell of amorphous Lu₀.₇Si₀.₃O₁.₆₅", "formula": "Lu28O66Si12", "method": "Quenched from the melt with the learned potential PET-MAD, which also gave the vibrations, and relaxed with its cell in r²SCAN (our DFT code). The gap with vibrations is from one snapshot, so its difference from the gap at rest is noisy. A gap is at Γ. It passes over one filled level for every 20 anions, and up to as many empty ones that are spread over fewer than ten atoms. The optical permittivity is from r²SCAN in VASP.", "check_against_measurements": {"summary": "This method failed its check, against internal photoemission from one group on 12 channels and photoemission from seven groups on silicon. Between channels, a change in the insulator's conduction edge over the channel's valence edge was 0.68 eV off (root mean square), where 0.5 was allowed and predicting no change gives 0.70. A change of insulator was 0.69 eV off for electrons, against 0.64, and 0.87 for holes, against 0.92. Without silica, both were about twice as far off as predicting no change. Against internal photoemission, the conduction edges of insulators other than silica lay 0.5 eV too low on silicon, on average, and 0.5 eV too high on germanium. Barriers for holes were 0.7 eV too high on average, and Al₂O₃'s and HfO₂'s on silicon 0.9 to 2.3 eV too high. Nine of the alloy channels weren't compared, SiGe among them. The channel's gap, which the barrier for electrons subtracts, is unchecked, as are the density, the permittivity and the bonds.", "properties": {}}, "caveats": ["By our own rule, a cell is partly crystallised if its cations' strongest Bragg peak is over half a perfect crystal's. Glassy ones have 0.15 to 0.4 of it, and some lie between.", "The hybrid's gaps of these glasses can miss those of real films by about 2 eV either way. Silica's is 9.9 eV against a measured 8.9 (Afanas'ev and Stesmans, 2000)."], "quench_ps": 14.1, "partly_crystallised": false, "density_g_cm3": 7.264, "optical_permittivity_zz": 3.175, "gap_ev": {"r2scan": 4.253, "hse06": 5.392, "dielectric_dependent_pbe0": 6.753, "dielectric_dependent_pbe0_with_vibrations": 6.429}, "cations": {"Lu": {"anions_around": 6.214, "median_bond_angstrom": 2.253}, "Si": {"anions_around": 4.0, "median_bond_angstrom": 1.627}}, "largest_force_left_ev_angstrom": 0.021, "structure_from_learned_potential": {"lattice_angstrom": [[11.289, 0.0, 0.0], [0.0, 11.289, 0.0], [0.0, 0.0, 11.289]], "sites_fractional": [["O", 0.5192, 0.9146, 0.8549], ["Lu", 0.3216, 0.5255, 0.3484], ["Lu", 0.7036, 0.6103, 0.5474], ["Si", 0.4299, 0.4684, 0.6199], ["Lu", 0.836, 0.8407, 0.7259], ["Lu", 0.6661, 0.0995, 0.2938], ["O", 0.1369, 0.4701, 0.3335], ["O", 0.4298, 0.4284, 0.4774], ["O", 0.4864, 0.9757, 0.3676], ["O", 0.0217, 0.3198, 0.0171], ["O", 0.0643, 0.5645, 0.5926], ["O", 0.8109, 0.9522, 0.049], ["Si", 0.9116, 0.19, 0.2472], ["Si", 0.4163, 0.9937, 0.4921], ["O", 0.163, 0.5042, 0.0118], ["Si", 0.7364, 0.1569, 0.8084], ["Lu", 0.4256, 0.2178, 0.1745], ["Lu", 0.3941, 0.9252, 0.1918], ["Lu", 0.2027, 0.123, 0.5624], ["Lu", 0.1844, 0.8005, 0.4192], ["O", 0.0972, 0.7011, 0.8591], ["O", 0.8637, 0.7261, 0.1804], ["O", 0.3746, 0.4979, 0.9333], ["O", 0.1783, 0.2285, 0.7174], ["O", 0.2476, 0.269, 0.2727], ["Lu", 0.097, 0.3899, 0.6337], ["Lu", 0.6259, 0.9606, 0.007], ["O", 0.6998, 0.3842, 0.5141], ["O", 0.8485, 0.9348, 0.542], ["Si", 0.0481, 0.4422, 0.9478], ["O", 0.0944, 0.6766, 0.1502], ["O", 0.8764, 0.704, 0.5965], ["Si", 0.9909, 0.9409, 0.5137], ["O", 0.0147, 0.2878, 0.2744], ["O", 0.5395, 0.3331, 0.083], ["Lu", 0.5087, 0.335, 0.8938], ["O", 0.9157, 0.3187, 0.6002], ["Lu", 0.9569, 0.0352, 0.9596], ["Lu", 0.8283, 0.3478, 0.0269], ["O", 0.0785, 0.8536, 0.5886], ["O", 0.7299, 0.2547, 0.6986], ["O", 0.5475, 0.8225, 0.1153], ["O", 0.0641, 0.8797, 0.0656], ["Lu", 0.9614, 0.5736, 0.26], ["Lu", 0.7242, 0.5766, 0.8591], ["O", 0.8364, 0.1826, 0.9068], ["O", 0.6474, 0.7212, 0.4101], ["O", 0.6572, 0.1023, 0.4904], ["O", 0.7354, 0.9201, 0.2993], ["Lu", 0.8342, 0.1337, 0.5586], ["O", 0.6867, 0.4042, 0.9181], ["O", 0.3455, 0.5215, 0.1599], ["O", 0.4093, 0.1291, 0.5518], ["O", 0.3089, 0.7415, 0.7468], ["O", 0.3674, 0.186, 0.8564], ["O", 0.7645, 0.0362, 0.7366], ["O", 0.2921, 0.48, 0.6604], ["Lu", 0.1546, 0.8529, 0.7637], ["O", 0.6031, 0.1522, 0.8634], ["Lu", 0.4971, 0.7563, 0.7383], ["Lu", 0.6601, 0.8907, 0.4891], ["O", 0.553, 0.263, 0.3176], ["O", 0.301, 0.7805, 0.0603], ["O", 0.0199, 0.9274, 0.3763], ["Lu", 0.1587, 0.1868, 0.1077], ["O", 0.7788, 0.4971, 0.6975], ["O", 0.2164, 0.864, 0.2453], ["O", 0.8164, 0.4631, 0.1804], ["O", 0.2945, 0.3116, 0.0496], ["O", 0.5794, 0.5853, 0.182], ["O", 0.5156, 0.5838, 0.6353], ["Lu", 0.5463, 0.2689, 0.5089], ["Si", 0.7863, 0.3738, 0.6287], ["Lu", 0.4666, 0.055, 0.753], ["Si", 0.2938, 0.453, 0.0466], ["O", 0.926, 0.5198, 0.9623], ["O", 0.4857, 0.9208, 0.5961], ["O", 0.9837, 0.9186, 0.8225], ["O", 0.7887, 0.2284, 0.18], ["O", 0.9839, 0.098, 0.1592], ["O", 0.092, 0.4372, 0.8139], ["O", 0.1475, 0.2836, 0.4781], ["O", 0.6686, 0.7766, 0.6508], ["O", 0.0206, 0.0744, 0.5619], ["Lu", 0.2343, 0.5827, 0.8118], ["Lu", 0.6803, 0.7382, 0.2307], ["Lu", 0.6405, 0.4143, 0.2181], ["Si", 0.1377, 0.3278, 0.3426], ["O", 0.5576, 0.6546, 0.8892], ["O", 0.8119, 0.7377, 0.8813], ["O", 0.2622, 0.0227, 0.7434], ["O", 0.8597, 0.1317, 0.3652], ["O", 0.3045, 0.0749, 0.1348], ["O", 0.4928, 0.3552, 0.6884], ["Lu", 0.461, 0.6579, 0.0508], ["Lu", 0.9124, 0.9088, 0.2187], ["O", 0.1407, 0.1172, 0.9273], ["O", 0.3262, 0.6901, 0.4005], ["Lu", 0.9643, 0.7219, 0.9872], ["Si", 0.9648, 0.6273, 0.5136], ["Si", 0.1717, 0.7951, 0.1268], ["Si", 0.233, 0.1462, 0.8217], ["O", 0.5466, 0.0663, 0.1422], ["O", 0.8693, 0.5466, 0.4372], ["O", 0.0293, 0.6916, 0.4012], ["O", 0.2775, 0.9643, 0.4776]]}, "structure_after_r2scan": {"lattice_angstrom": [[11.073, 0.037, -0.279], [0.037, 11.599, 0.052], [-0.279, 0.052, 11.207]], "sites_fractional": [["O", 0.5218, 0.9135, 0.8514], ["Lu", 0.316, 0.5279, 0.3418], ["Lu", 0.7029, 0.6137, 0.5473], ["Si", 0.4321, 0.4677, 0.6138], ["Lu", 0.8353, 0.8399, 0.7308], ["Lu", 0.6718, 0.1029, 0.2916], ["O", 0.1287, 0.4656, 0.343], ["O", 0.4328, 0.4311, 0.47], ["O", 0.4833, 0.9743, 0.3681], ["O", 0.01, 0.3163, 0.0143], ["O", 0.07, 0.5648, 0.6179], ["O", 0.8106, 0.9526, 0.0421], ["Si", 0.9191, 0.1791, 0.2464], ["Si", 0.4157, 0.9969, 0.4911], ["O", 0.1441, 0.5001, 0.0274], ["Si", 0.7344, 0.1616, 0.8007], ["Lu", 0.4299, 0.2252, 0.1673], ["Lu", 0.3932, 0.9345, 0.188], ["Lu", 0.2037, 0.1206, 0.5677], ["Lu", 0.1914, 0.7998, 0.4273], ["O", 0.0956, 0.7063, 0.8611], ["O", 0.8652, 0.7233, 0.1826], ["O", 0.3545, 0.5085, 0.9236], ["O", 0.177, 0.2273, 0.7216], ["O", 0.2582, 0.2877, 0.271], ["Lu", 0.0999, 0.383, 0.6333], ["Lu", 0.6234, 0.961, 0.0098], ["O", 0.6947, 0.392, 0.503], ["O", 0.8482, 0.9316, 0.5448], ["Si", 0.0376, 0.4363, 0.9469], ["O", 0.1056, 0.6752, 0.1699], ["O", 0.8797, 0.7045, 0.606], ["Si", 0.992, 0.9343, 0.5167], ["O", 0.0248, 0.2759, 0.2682], ["O", 0.5536, 0.3396, 0.083], ["Lu", 0.5011, 0.3366, 0.8894], ["O", 0.917, 0.3163, 0.592], ["Lu", 0.9557, 0.0364, 0.9573], ["Lu", 0.8134, 0.3431, 0.0299], ["O", 0.0841, 0.8496, 0.5953], ["O", 0.7298, 0.2558, 0.686], ["O", 0.543, 0.826, 0.1115], ["O", 0.0582, 0.8683, 0.0691], ["Lu", 0.9618, 0.5738, 0.2727], ["Lu", 0.7254, 0.5707, 0.8527], ["O", 0.8363, 0.1856, 0.9041], ["O", 0.6493, 0.7252, 0.4068], ["O", 0.6603, 0.1046, 0.4849], ["O", 0.7339, 0.9222, 0.2928], ["Lu", 0.8392, 0.1298, 0.5614], ["O", 0.6805, 0.4027, 0.9025], ["O", 0.3484, 0.5243, 0.1537], ["O", 0.4119, 0.1287, 0.5504], ["O", 0.3048, 0.7428, 0.7376], ["O", 0.3713, 0.1823, 0.8659], ["O", 0.7621, 0.0419, 0.7331], ["O", 0.2917, 0.476, 0.6482], ["Lu", 0.1579, 0.8591, 0.7758], ["O", 0.6007, 0.1597, 0.8537], ["Lu", 0.4966, 0.7562, 0.736], ["Lu", 0.6581, 0.8911, 0.484], ["O", 0.5542, 0.2623, 0.3163], ["O", 0.2976, 0.7862, 0.062], ["O", 0.0178, 0.9161, 0.3793], ["Lu", 0.1546, 0.1997, 0.1101], ["O", 0.7855, 0.4918, 0.6925], ["O", 0.2238, 0.8654, 0.2521], ["O", 0.8165, 0.4571, 0.188], ["O", 0.2948, 0.3206, 0.0418], ["O", 0.5823, 0.591, 0.1794], ["O", 0.519, 0.5801, 0.6373], ["Lu", 0.5472, 0.2676, 0.5081], ["Si", 0.7874, 0.3742, 0.619], ["Lu", 0.4673, 0.0545, 0.7523], ["Si", 0.2855, 0.4595, 0.04], ["O", 0.9135, 0.5141, 0.9571], ["O", 0.4892, 0.9249, 0.597], ["O", 0.9853, 0.929, 0.817], ["O", 0.7928, 0.2175, 0.1759], ["O", 0.9908, 0.0895, 0.1606], ["O", 0.0885, 0.4314, 0.8166], ["O", 0.1533, 0.278, 0.4789], ["O", 0.666, 0.7748, 0.6467], ["O", 0.0247, 0.0648, 0.5623], ["Lu", 0.2138, 0.5883, 0.7808], ["Lu", 0.6801, 0.7422, 0.2281], ["Lu", 0.6389, 0.4242, 0.2323], ["Si", 0.1438, 0.3269, 0.3441], ["O", 0.558, 0.6554, 0.8895], ["O", 0.8149, 0.7321, 0.8809], ["O", 0.262, 0.026, 0.7505], ["O", 0.8692, 0.1272, 0.3668], ["O", 0.3005, 0.0865, 0.1454], ["O", 0.4923, 0.3544, 0.6845], ["Lu", 0.4557, 0.6608, 0.0446], ["Lu", 0.9136, 0.9048, 0.2136], ["O", 0.141, 0.1181, 0.9328], ["O", 0.3278, 0.683, 0.4095], ["Lu", 0.9679, 0.7053, 0.9927], ["Si", 0.9706, 0.6286, 0.5294], ["Si", 0.1735, 0.7937, 0.1359], ["Si", 0.2332, 0.1459, 0.8296], ["O", 0.5444, 0.07, 0.1381], ["O", 0.8734, 0.5492, 0.4486], ["O", 0.0388, 0.6852, 0.4178], ["O", 0.2739, 0.9678, 0.4799]]}, "run_times": ["r²SCAN and HSE06 on the channel's crystal in our DFT code (8 atoms): 279 s on 16 vCPUs (AMD EPYC).", "melt, quench and vibrations of the glass with PET-MAD, 6 runs (106 atoms): 915 to 2,769 s each on 4 vCPUs (AMD EPYC, Intel Xeon).", "r²SCAN relaxation of the glass in our DFT code, 6 runs (106 atoms): 252 to 762 s each on 16 vCPUs (AMD EPYC, Intel Xeon).", "levels of the glass in our DFT code, once with HSE06 and twice with dielectric-dependent PBE0, 6 runs (106 atoms): 599 to 794 s each on 16 vCPUs (Intel Xeon).", "melt and quench of the insulator on the channel with PET-MAD, 10 runs (243 atoms): 1,129 to 1,795 s each on 16 vCPUs (AMD EPYC).", "r²SCAN relaxation of the stack in our DFT code, 10 runs (243 atoms): 319 to 758 s each on 16 vCPUs (AMD EPYC, Intel Xeon)."]}